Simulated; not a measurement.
{"formula": "ZnSnSbAs", "space_group": "Cc", "property": "point defect", "of": {"defect": "Al on Zn's site"}, "method": {"name": "r²SCAN+rVV10 supercell at one k-point, searched from several starting structures in PBEsol, corrected for its size, and set against HSE06's band edges", "program": "VASP 6.6.1, with our DFT code for the band edges and the permittivity, and pydefect 0.10.1 for the correction"}, "notes": ["Charges from +1 to −1 were calculated, in a supercell of 48 atoms whose images lie 11.3 Å apart. There, at one mean-value k-point, away from Γ, VASP relaxed eleven defect structures with PBEsol, and then, with r²SCAN+rVV10, the best at each charge that the defect held. A relaxation stops, often at its first step in the second functional, once it is predicted to gain under 4 meV more in the first or 8 meV in the second, and that gain is counted. One that runs out of steps may have up to 50 meV left. The size correction (after Kumagai and Oba) uses a static permittivity of 14.4 to 17.0 by axis, from our DFT code's perturbation theory with r²SCAN. That functional gives this crystal a direct gap of only 0.19 eV, so the permittivity is a rough one, from a coarse k-mesh that avoids the points of high symmetry.", "The remaining notes are on the crystal's structure and ground state.", "The ground state's two gaps alone don't show whether spin–orbit coupling has inverted the bands.", "With spin–orbit coupling a gap in r²SCAN+rVV10 is usually too narrow, unless the bands are inverted, so it needn't be nearer the real one than the gap without."], "caution": "Some of these results are doubtful; see the notes after them.", "values": {"host_band_gap_eV": 0.51, "stable_charges": [1, 0], "transition_levels": [{"charges": "+1/0", "above_valence_band_eV": 0.51, "below_conduction_band_eV": 0.0, "kind": "shallow donor"}], "formation_energy_with_fermi_level_at_valence_band_top_eV": {"+1": 0.29, "0": 0.8}, "formation_energy_with_fermi_level_in_mid_gap_eV": 0.55, "growth_for_these_energies": {"favours_the_defect": "most", "chemical_potentials_from_elements_at_0_K_eV": {"Al": -0.87, "Zn": -0.3}, "in_equilibrium_with": ["the phases into which the crystal would decompose, in its place", "solid ZnSnAs₂ from the Materials Project", "solid ZnSnSb₂ from the Materials Project", "solid AlAs from the Materials Project", "solid SnSb from the Materials Project"]}}, "structure": {"cell": {"a": 8.575, "b": 8.574, "c": 7.418, "beta": 125.18}, "sites": [["Zn", "4a", 0, 0.1393, 0], ["Sn", "4a", 0.025, 0.3851, 0.5], ["Sb", "4a", 0.1249, 0.1114, 0.7507], ["As", "4a", 0.1498, 0.3632, 0.2494]], "relaxed_in": "r²SCAN+rVV10", "starting_structure": "a calculated one from the Open Quantum Materials Database"}, "ground_state": {"method": "r²SCAN+rVV10", "program": "our DFT code", "energy_above_hull_meV_per_atom": 12, "magnetic_order": "none"}, "notes_on_the_results": {"notes": ["Aligned by the mean electrostatic potential, HSE06's valence-band top lies 0.14 eV below r²SCAN+rVV10's, and its conduction-band bottom 0.20 eV above r²SCAN+rVV10's, whose gap is 0.17 eV with the supercell's settings. These values leave out spin–orbit coupling, which narrows the ground state's gap by 0.11 eV. Unless it is said below, a deep level stays put while those edges move, so its depth changes by that edge's shift.", "The level (+1/0) is shallow: no deeper state of its electron was found by a search that began in PBEsol, and a hydrogen-like model with a calculated band mass of 0.054 free-electron masses binds it by under 0.01 eV.", "At a charge of +1, it has 2 As at 2.49 Å and 2 Sb at 2.68 Å, where Zn had 2 As at 2.46 Å and 2 Sb at 2.63 Å.", "These energies put the crystal 12 meV per atom above its competing phases of other formulas, which is within the functional's error, so it is taken as level with them, which narrows the chemical potentials' range or fixes them.", "At a charge of −1 the extra electrons spread widely from each of the search's usual starting structures that settled in PBEsol, whose conduction band lies too low. So four distorted starting structures were relaxed again at a k-point where that band lies 0.32 eV higher. The lowest structure that kept those electrons localised was relaxed in r²SCAN+rVV10 at the usual k-point, but gave no such state there. A DX centre isn't ruled out.", "These numbers aren't settled, and are only for information. With the Fermi level at the valence-band top, the formation energy came out at 2.72 eV at a charge of −1.", "With so narrow a gap in r²SCAN the bands are far from parabolic, so the band mass is rough, and so is a shallow level's depth. Only the nearest neighbours are listed, so longer bonds may be left out.", "The remaining notes are on the crystal's structure and ground state.", "In r²SCAN+rVV10, a gap as narrow as this crystal's is often half the real one, or less."], "on_the_method": {"known_error": "Twenty donors' levels were 0.15 eV from measured ones on average, but the seven deeper than 0.1 eV were 0.4 off and the worst 1.4; formation energies were 0.5 eV off for Schottky and Frenkel pairs, nearly all in halides, and a like calculation of neutral oxygen vacancies was 0.8 eV off."}}, "run_times": {"this_property": ["Our DFT code, r²SCAN single point, 2 runs (8 atoms): 11 s (45 k-points) and 29 s (180 k-points) on 4 vCPUs (AMD EPYC).", "Our DFT code, r²SCAN single point with band energies (8 atoms, 5×5×5 k-mesh, bands at 194 k-points): 17 s on 16 vCPUs (AMD EPYC).", "Our DFT code, r²SCAN single point with band energies, 2 runs (8 atoms, 5×5×5 k-mesh): 19 s (bands at 5 k-points) and 26 s (bands at 20 k-points) on 4 vCPUs (AMD EPYC).", "Our DFT code, HSE06 single point with band energies, 2 runs (8 atoms, 75 k-points): 2.2 min (bands at 3 k-points) and 3.0 min (bands at 5 k-points) on 16 vCPUs (AMD EPYC).", "Our DFT code, r²SCAN single point with band energies (8 atoms, 75 k-points, bands at 4 k-points): 13 s on 4 vCPUs (AMD EPYC).", "Our DFT code, r²SCAN DFPT permittivity and Born charges with their ground state (8 atoms, 36 k-points): 1.9 min on 16 vCPUs (AMD EPYC).", "Our DFT code, r²SCAN DFPT Γ-point phonons with their ground state (8 atoms, 36 k-points): 28 s on 16 vCPUs (AMD EPYC).", "pydefect, finite-size charge corrections, 11 runs: 2 s each on 4 vCPUs (AMD EPYC), summing to 22 s.", "Its runs, timed or not, include those on the perfect crystal, and any on an element, but not those behind its hull of competing phases."]}}